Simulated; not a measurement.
{"formula": "Ge3F8", "space_group": "P2_1/c", "property": "relaxed structure and formation energy", "method": {"name": "r²SCAN+rVV10", "program": "dft", "known_error": "On layered crystals in our tests, it missed measured formation enthalpies by 0.08 eV per atom and volumes by 1.9% on average; but in 131 F-rich crystals, r²SCAN+rVV10, mostly without a U, made every volume smaller than the measured one, by 6% on average. Its competing phases and elements may have used any of our builds. Put on one zero, their energies agreed within 0.13 meV per atom in nine of ten, but about one magnetic run in fifty ended in another state."}, "notes": ["A learned potential took the relaxation's first steps, and DFT finished it. No distortion of lower symmetry was looked for, except any that an order of spins or orbitals brings, so the crystal may be unstable against one.", "The hull is built from a list of measured and predicted phases of these elements, in the same method. Most of those were relaxed by a learned potential and then loosely by DFT, which in a few left the potential's cell as it was.", "A label such as Ge1 counts that element's sites, in the structure's order.", "The formation energy is relative to diamond Ge and F₂ molecules.", "Our list of phases has no other structure of this formula, so none was compared.", "The gap of a halide in r²SCAN+rVV10 is typically 25 to 35% too narrow, by our tests."], "structure": {"cell": {"a": 4.86, "b": 5.038, "c": 12.606, "beta": 111.89}, "sites": [["Ge", "2a", 0, 0, 0], ["Ge", "4e", 0.3748, 0.0926, 0.3317], ["F", "4e", 0.0159, 0.5602, 0.3623], ["F", "4e", 0.219, 0.6952, 0.0584], ["F", "4e", 0.3317, 0.1867, 0.0375], ["F", "4e", 0.4127, 0.0799, 0.752]], "relaxed_in": "r²SCAN+rVV10", "before_relaxation": {"source": "a calculated one from the Materials Project", "space_group": "P2_1/c", "cell": {"a": 4.959, "b": 5.08, "c": 12.618, "beta": 112.29}, "sites": [["Ge", "2a", 0, 0, 0], ["Ge", "4e", 0.3782, 0.0938, 0.3314], ["F", "4e", 0.0059, 0.5576, 0.3599], ["F", "4e", 0.2202, 0.6984, 0.0569], ["F", "4e", 0.3252, 0.1881, 0.0357], ["F", "4e", 0.4128, 0.0791, 0.7522]]}}, "values": {"formation_energy_eV_per_atom": -2.425, "energy_above_hull_meV_per_atom": 0, "cohesive_energy_eV_per_atom": 4.18, "band_gap_eV": 5.02, "gap_is_direct": false, "least_direct_gap_eV": 5.03, "density_g_per_cm3": 4.29, "volume_Å3_per_atom": 13.02, "magnetic_order": "none", "dimensions_of_bonding": 2, "is_polar": false, "nearest_neighbours_Å": {"Ge–F": 1.77}, "neighbours": {"Ge1": "6 F (2 at 1.77, 2 at 1.79 and 2 at 1.86 Å) [GeF₆ octahedron]", "Ge2": "4 F (3 at 1.94 to 2.01 and 1 at 2.48 Å) [GeF₃ trigonal pyramid; 1 more F at 2.68 Å]", "F1": "2 Ge at 1.79 and 2.48 Å (132° apart)", "F2": "2 Ge at 1.86 and 2.01 Å (139° apart)", "F3": "1 Ge at 1.77 Å", "F4": "2 Ge at 1.94 and 1.98 Å (145° apart)"}, "shortest_distances_of_other_pairs_Å": {"Ge–Ge": 3.63}, "lowest_mixture_of_other_formulas": [{"formula": "Ge5F12", "space_group": "P2_1/c", "share_of_atoms": 0.773, "formation_energy_eV_per_atom": -2.348, "structure_is_from": "the Materials Project"}, {"formula": "GeF4", "space_group": "Cmce", "share_of_atoms": 0.227, "formation_energy_eV_per_atom": -2.577, "structure_is_from": "our own calculations"}], "energy_above_that_mixture_meV_per_atom": -25}, "notes_on_the_results": {"notes": ["Through its 6 F, Ge1 shares corners with 4 Ge (Ge–F–Ge 132 to 139°). Through its 4 F, Ge2 shares corners with 4 Ge (Ge–F–Ge 132 to 145°).", "The strongest bonds, judged by their lengths, form layers, and the shortest contact between those is F–F at 2.86 Å.", "The GeF₄ in the mixture lies 25 meV per atom below a measured form, which is in space group I-43m (COD 1530188).", "No moments survive from a start with parallel spins.", "The band gap is indirect, from a point near k = (0.34, 0, −0.74) to a point near k = (0.34, 0, −0.58). At their nearest, the two edges' k-points lie 0.09 Å⁻¹ apart. The least direct gap lies at a point near k = (0.35, 0, −0.64). Here k is in the reciprocal axes of the conventional cell."]}, "run_times": {"relaxation_and_ground_state": ["r²SCAN+rVV10 single point (22 atoms, 32 k-points, spin-polarised): 6 s on 16 vCPUs (AMD EPYC).", "r²SCAN+rVV10 relaxation, 2 runs (22 atoms): 11 s (128 k-points, 2 steps) and 15 s (32 k-points, 9 steps) on 16 vCPUs (AMD EPYC).", "r²SCAN+rVV10 single point with band energies, 3 runs (22 atoms, 32 k-points): from 8 s (bands at 44 k-points) to 12 s (bands at 91 k-points) on 16 vCPUs (AMD EPYC), summing to 30 s.", "Together these used 17 vCPU-minutes."]}}